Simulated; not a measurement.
{"formula": "Ti4MnIn3", "space_group": "P4/mmm", "property": "electric field gradients and quadrupole couplings", "method": {"name": "r²SCAN", "program": "dft", "known_error": "In our tests on 74 crystals, none a known magnet or with a U, 83 quadrupole couplings lay typically 10% from the measured ones, but small ones can be far off, and in four salts with nearly degenerate d orbitals Fe's Mössbauer splittings were mostly 1.6 to 3 times too large."}, "notes": ["The gradients are for atoms at rest. Vzz is the tensor's principal value of largest size. A coupling is the size of eQVzz/h, for the isotope's tabulated quadrupole moment Q (Stone, IAEA, INDC(NDS)-0833, 2021). A site's number counts its element's sites in the structure's order.", "Spin–orbit coupling is left out, which can move the gradients at and beside In. In our tests it moved some heavy elements' by next to nothing, and Bi's in Bi₂Se₃ by over half.", "The gradients are those of the magnetic state, whose order, uneven filling of the orbitals or slight distortion can give a site a gradient or an asymmetry that the structure's symmetry forbids. Where it makes a site's atoms differ, the largest is given. An NQR line leaves out the hyperfine field of that order, which would split it.", "The remaining notes are on the crystal's structure and ground state.", "r²SCAN can give a metal moments that are too large, or that the real one lacks, and can choose the wrong order."], "caution": "Some of these results are doubtful; see the notes after them.", "values": {"sites": {"Ti1": {"Vzz_1e21_V_per_m2": 1.22, "asymmetry": 0.0, "isotope": "49Ti", "quadrupole_coupling_size_MHz": 7.31, "highest_NQR_line_MHz": 1.57}, "Ti2": {"Vzz_1e21_V_per_m2": 3.79, "asymmetry": 0.0, "isotope": "49Ti", "quadrupole_coupling_size_MHz": 22.6, "highest_NQR_line_MHz": 4.85}, "Mn": {"Vzz_1e21_V_per_m2": 3.3, "asymmetry": 0.0, "isotope": "55Mn", "quadrupole_coupling_size_MHz": 26.3, "highest_NQR_line_MHz": 7.89}, "In1": {"Vzz_1e21_V_per_m2": -12.3, "asymmetry": 0.0, "Vzz_axis": "along c", "isotope": "115In", "quadrupole_coupling_size_MHz": 229, "highest_NQR_line_MHz": 38.2}, "In2": {"Vzz_1e21_V_per_m2": -7.81, "asymmetry": 0.0, "Vzz_axis": "along c", "isotope": "115In", "quadrupole_coupling_size_MHz": 146, "highest_NQR_line_MHz": 24.3}}}, "structure": {"cell": {"a": 3.017, "c": 15.477}, "sites": [["Ti", "2g", 0, 0, 0.0907], ["Ti", "2g", 0, 0, 0.3635], ["Mn", "1c", 0.5, 0.5, 0], ["In", "1d", 0.5, 0.5, 0.5], ["In", "2h", 0.5, 0.5, 0.2303]], "relaxed_in": "r²SCAN", "starting_structure": "a calculated one from the Alexandria database"}, "ground_state": {"method": "r²SCAN", "program": "dft", "energy_above_hull_meV_per_atom": 49, "magnetic_order": "antiferromagnetic"}, "notes_on_the_results": {"notes": ["By Löwdin's projections, In1's p orbital along the axis of Vzz holds 1.01 electrons, and the two across it 0.77 each on average; In2's p orbital along the axis of Vzz holds 1.01 electrons, and the two across it 0.79 each on average. These counts move charge from anions to cations, so they compare only between sites with like neighbours, and to about 0.03 electron. In our tests such counts followed large changes of a gradient, but not always those of about 10%.", "At Ti1, Ti2 and Mn, a coarser mesh of k-points may change the gradient by up to a quarter, or by 0.04 × 10²¹ V/m² where it is small."]}, "run_times": {"this_property": ["r²SCAN single point with electric field gradients, 2 runs (16 atoms, spin-polarised): 59 s (324 k-points) and 65 s (900 k-points) on 16 vCPUs (AMD EPYC).", "r²SCAN single point (16 atoms, 288 k-points, spin-polarised): 40 s on 16 vCPUs (AMD EPYC).", "Together these used 44 vCPU-minutes."]}}